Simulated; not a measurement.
{"formula": "Cs2Cu3ZrF12", "space_group": "R-3m", "property": "shifts of the vibrations at Γ with pressure", "method": {"name": "harmonic modes at Γ, from force constants by displacements in r²SCAN, in cells with 2% less and more volume, with the shape and atoms relaxed, in the same magnetic order", "program": "The DFT code, with our own scripts for the modes and their slopes", "known_error": "We haven't tested a magnet's slopes against measurement, but in 14 insulators without moments, half of 62 measured slopes, all under 10 cm⁻¹ per GPa, were met within 0.4."}, "notes": ["A Grüneisen parameter is −d ln ν/d ln V, and a slope is that times the frequency over the bulk modulus, both at zero pressure and 0 K.", "Under 50 cm⁻¹ neither a Grüneisen parameter nor a slope counts as a value, since a small error in the forces can change them much.", "In our tests, two codes' Grüneisen parameters differed by up to 0.15 for lines above 170 cm⁻¹, and mostly by up to 0.4 for those from 90 to 150, and none under 90 was compared. For a line near 90 cm⁻¹ that pressure softens fast, they were −5.9 and −4.4.", "Polar modes are taken at their transverse frequencies.", "The magnetic order lowers the symmetry, and so splits some lines. Their means are given.", "Wavevectors q are in the reciprocal axes of the conventional cell.", "The remaining notes are on the crystal's structure and ground state.", "r²SCAN can choose the wrong magnetic order, or give one to a crystal that really has none."], "caution": "Some of these results are doubtful; see the notes after them.", "values": {"highest_mode_slope_cm-1_per_GPa": 7.3, "highest_mode_gruneisen_parameter": 0.49, "least_gruneisen_parameter_of_modes_from_50_cm-1": -0.7, "modes": [{"frequency_cm-1": 38, "symmetry": "Eu", "allowed_in": "infrared", "gruneisen_parameter": null, "slope_cm-1_per_GPa": null, "kinetic_energy_and_motion": "Cs 61%, F 25%"}, {"frequency_cm-1": 39, "symmetry": "A2g", "allowed_in": "neither Raman nor infrared", "gruneisen_parameter": null, "slope_cm-1_per_GPa": null, "kinetic_energy_and_motion": "F 100%"}, {"frequency_cm-1": 39, "symmetry": "Eg", "allowed_in": "Raman", "gruneisen_parameter": null, "slope_cm-1_per_GPa": null, "kinetic_energy_and_motion": "Cs 98%"}, {"frequency_cm-1": 39, "symmetry": "A2u", "allowed_in": "infrared", "gruneisen_parameter": null, "slope_cm-1_per_GPa": null, "kinetic_energy_and_motion": "Cs 65%, F 17%"}, {"frequency_cm-1": 52, "symmetry": "A1g", "allowed_in": "Raman", "gruneisen_parameter": 1.2, "slope_cm-1_per_GPa": 1.7, "kinetic_energy_and_motion": "Cs 99%"}, {"frequency_cm-1": 70, "symmetry": "Eu", "allowed_in": "infrared", "gruneisen_parameter": 0.7, "slope_cm-1_per_GPa": 1.2, "kinetic_energy_and_motion": "F 45%, Cu 30%, Zr 22%"}, {"frequency_cm-1": 78, "symmetry": "Eg", "allowed_in": "Raman", "gruneisen_parameter": 1.0, "slope_cm-1_per_GPa": 2.0, "kinetic_energy_and_motion": "F 99%"}, {"frequency_cm-1": 94, "symmetry": "Eu", "allowed_in": "infrared", "gruneisen_parameter": 0.3, "slope_cm-1_per_GPa": 0.7, "kinetic_energy_and_motion": "F 63%, Cu 37%"}, {"frequency_cm-1": 109, "symmetry": "Eg", "allowed_in": "Raman", "gruneisen_parameter": 0.9, "slope_cm-1_per_GPa": 2.6, "kinetic_energy_and_motion": "F 100%"}, {"frequency_cm-1": 119, "symmetry": "A1u", "allowed_in": "neither Raman nor infrared", "gruneisen_parameter": 1.3, "slope_cm-1_per_GPa": 3.9, "kinetic_energy_and_motion": "F 96%"}, {"frequency_cm-1": 124, "symmetry": "Eu", "allowed_in": "infrared", "gruneisen_parameter": 1.5, "slope_cm-1_per_GPa": 4.9, "kinetic_energy_and_motion": "F 59%, Cu 37%"}, {"frequency_cm-1": 126, "symmetry": "A1g", "allowed_in": "Raman", "gruneisen_parameter": 1.6, "slope_cm-1_per_GPa": 5.4, "kinetic_energy_and_motion": "F 99%"}, {"frequency_cm-1": 139, "symmetry": "A2u", "allowed_in": "infrared", "gruneisen_parameter": 5.0, "slope_cm-1_per_GPa": 18.1, "kinetic_energy_and_motion": "Cu 39%, F 38%, Zr 23%"}, {"frequency_cm-1": 154, "symmetry": "A2u", "allowed_in": "infrared", "gruneisen_parameter": -0.7, "slope_cm-1_per_GPa": -2.8, "kinetic_energy_and_motion": "F 59%, Zr 27%"}, {"frequency_cm-1": 165, "symmetry": "Eu", "allowed_in": "infrared", "gruneisen_parameter": -0.4, "slope_cm-1_per_GPa": -1.8, "kinetic_energy_and_motion": "F 65%, Cu 34%"}, {"frequency_cm-1": 167, "symmetry": "A1u", "allowed_in": "neither Raman nor infrared", "gruneisen_parameter": 0.1, "slope_cm-1_per_GPa": 0.7, "kinetic_energy_and_motion": "Cu 79%, F 21%"}, {"frequency_cm-1": 200, "symmetry": "Eu", "allowed_in": "infrared", "gruneisen_parameter": 0.42, "slope_cm-1_per_GPa": 2.2, "kinetic_energy_and_motion": "F 60%, Cu 40%"}, {"frequency_cm-1": 207, "symmetry": "Eg", "allowed_in": "Raman", "gruneisen_parameter": 0.52, "slope_cm-1_per_GPa": 2.8, "kinetic_energy_and_motion": "F 100%"}, {"frequency_cm-1": 214, "symmetry": "A2u", "allowed_in": "infrared", "gruneisen_parameter": -0.63, "slope_cm-1_per_GPa": -3.5, "kinetic_energy_and_motion": "F 84%"}, {"frequency_cm-1": 230, "symmetry": "Eg", "allowed_in": "Raman", "gruneisen_parameter": 0.58, "slope_cm-1_per_GPa": 3.5, "kinetic_energy_and_motion": "F 100%"}, {"frequency_cm-1": 230, "symmetry": "Eu", "allowed_in": "infrared", "gruneisen_parameter": 1.28, "slope_cm-1_per_GPa": 7.7, "kinetic_energy_and_motion": "F 67%, Zr 26%"}, {"frequency_cm-1": 243, "symmetry": "A1g", "allowed_in": "Raman", "gruneisen_parameter": 0.6, "slope_cm-1_per_GPa": 3.8, "kinetic_energy_and_motion": "F 100%"}, {"frequency_cm-1": 268, "symmetry": "A2u", "allowed_in": "infrared", "gruneisen_parameter": -0.2, "slope_cm-1_per_GPa": -1.4, "kinetic_energy_and_motion": "F 68%, Cu 30%"}, {"frequency_cm-1": 329, "symmetry": "A1g", "allowed_in": "Raman", "gruneisen_parameter": 0.44, "slope_cm-1_per_GPa": 3.8, "kinetic_energy_and_motion": "F 100%"}, {"frequency_cm-1": 349, "symmetry": "A2u", "allowed_in": "infrared", "gruneisen_parameter": 0.94, "slope_cm-1_per_GPa": 8.6, "kinetic_energy_and_motion": "Cu 67%, F 33%; stretches Cu–F"}, {"frequency_cm-1": 358, "symmetry": "A2g", "allowed_in": "neither Raman nor infrared", "gruneisen_parameter": 0.86, "slope_cm-1_per_GPa": 8.0, "kinetic_energy_and_motion": "F 100%; stretches Cu–F"}, {"frequency_cm-1": 392, "symmetry": "Eu", "allowed_in": "infrared", "gruneisen_parameter": 0.66, "slope_cm-1_per_GPa": 6.8, "kinetic_energy_and_motion": "Cu 63%, F 37%; stretches Cu–F"}, {"frequency_cm-1": 457, "symmetry": "Eg", "allowed_in": "Raman", "gruneisen_parameter": 0.63, "slope_cm-1_per_GPa": 7.5, "kinetic_energy_and_motion": "F 100%; stretches Zr–F"}, {"frequency_cm-1": 493, "symmetry": "A2u", "allowed_in": "infrared", "gruneisen_parameter": 0.44, "slope_cm-1_per_GPa": 5.7, "kinetic_energy_and_motion": "F 72%, Zr 27%; stretches Zr–F"}, {"frequency_cm-1": 494, "symmetry": "Eu", "allowed_in": "infrared", "gruneisen_parameter": 0.63, "slope_cm-1_per_GPa": 8.1, "kinetic_energy_and_motion": "F 70%, Zr 28%; stretches Zr–F"}, {"frequency_cm-1": 541, "symmetry": "Eu", "allowed_in": "infrared", "gruneisen_parameter": 0.81, "slope_cm-1_per_GPa": 11.4, "kinetic_energy_and_motion": "F 80%, Cu 20%; stretches Cu–F"}, {"frequency_cm-1": 553, "symmetry": "Eg", "allowed_in": "Raman", "gruneisen_parameter": 0.63, "slope_cm-1_per_GPa": 9.1, "kinetic_energy_and_motion": "F 100%; stretches Cu–F"}, {"frequency_cm-1": 572, "symmetry": "A1u", "allowed_in": "neither Raman nor infrared", "gruneisen_parameter": 0.77, "slope_cm-1_per_GPa": 11.6, "kinetic_energy_and_motion": "F 83%, Cu 17%; stretches Cu–F"}, {"frequency_cm-1": 577, "symmetry": "A1g", "allowed_in": "Raman", "gruneisen_parameter": 0.49, "slope_cm-1_per_GPa": 7.3, "kinetic_energy_and_motion": "F 100%; stretches Zr–F"}], "bulk_modulus_GPa": 38, "percent_change_of_axes_for_1_percent_of_volume": {"a": 0.24, "c": 0.51}}, "structure": {"cell": {"a": 7.138, "c": 20.57}, "sites": [["Cs", "6c", 0, 0, 0.396], ["Cu", "9d", 0.5, 0, 0.5], ["Zr", "3a", 0, 0, 0], ["F", "18h", 0.1299, 0.8701, 0.18], ["F", "18h", 0.1357, 0.8643, 0.9457]], "relaxed_in": "r²SCAN", "starting_structure": "a measured one from the Crystallography Open Database"}, "ground_state": {"method": "r²SCAN", "program": "dft", "energy_above_hull_meV_per_atom": 3, "magnetic_order": "ferrimagnetic", "kind_of_order_is_decided_in_this_method": false}, "notes_on_the_results": {"notes": ["Its harmonic spectrum, by frozen waves, has a mode of 26i cm⁻¹ at q = (0, 1/2, 1), so the crystal may distort at 0 K, and all of this is for the undistorted structure.", "The remaining notes are on the crystal's structure and ground state.", "The magnetic order is undecided, since the lowest states are too close to rank with confidence.", "The gap depends on the order: in r²SCAN and on the same k-points, another state, with opposed spins and no net moment, has a gap that is 0.17 eV wider.", "A non-collinear magnetic order, of which none was calculated, is likely to be lower.", "In its magnetic order, a distortion shifts atoms by up to 0.02 Å, which is averaged out in the structure that is given.", "Without a U, the gap in r²SCAN of a compound with moments on an open d shell can be several times too narrow."]}, "run_times": {"this_property": ["r²SCAN relaxation in a fixed cell, 9 runs (18 atoms, 135 k-points, spin-polarised): from 31 s (2 steps) to 50 s (3 steps) on 16 vCPUs (AMD EPYC), summing to 6.0 min.", "r²SCAN finite-difference Γ-point phonons with their ground state, 4 runs (18 atoms, spin-polarised): from 12 min (100 k-points) to 36 min (294 k-points) on 16 vCPUs, summing to 79 min.", "Together these used 23 vCPU-hours."]}}